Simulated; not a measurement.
{"formula": "VMnRuGa", "space_group": "P4mm", "property": "orbital make-up of the electronic states", "method": {"name": "r²SCAN, with Löwdin's projections of the states", "program": "our DFT code", "known_error": "In our tests on 61 crystals, our DFT code and VASP agreed within 0.05 eV on a centre and 1 point on a share nine times in ten, but another choice of orbitals often changes a share by 10 to 60% of itself, and typically moves a centre by 0.1 eV, or by 0.3 for an early metal's d and 0.7 for a metal's p."}, "notes": ["Our DFT code projects the states on free atoms' orbitals, made orthogonal by Löwdin's method, and our own script averages over energy, so counts and shares are approximate.", "A shell's centre is the mean energy of the middle 80% of its filled states, over all its element's atoms, and its marks are the means around their 10% and 90% points. Its count includes its share of the bonds, so a formally empty shell has one too.", "Energies are from the Fermi level, and states are counted down to −12 eV, or −17 for V 3d, Ga 4s and Ga 4p. A shell may have gaps between its marks, so its centre is a mean and needn't be a level. Weight in a distant band can pull a mark far out, and the centre too.", "Densities of states are of both spins, and are converged to about 5%, except beside narrow peaks and in dips. Those at the Fermi level are averaged over about 0.1 eV, so beside a steep edge they take in its tail.", "The rest of the states lies in shells that aren't named, such as most elements' outer s, or in no orbital, as between the atoms. Most metals' empty p shells aren't projected on, so their neighbours' counts and shares take in part of that weight.", "The remaining notes are on the crystal's structure and ground state.", "r²SCAN can give a metal moments that are too large, or that the real one lacks, and can choose the wrong order."], "structure": {"cell": {"a": 3.103, "c": 5.657}, "sites": [["V", "1a", 0, 0, 0], ["Mn", "1b", 0.5, 0.5, 0.2423], ["Ru", "1b", 0.5, 0.5, 0.7432], ["Ga", "1a", 0, 0, 0.4968]], "relaxed_in": "r²SCAN", "starting_structure": "a calculated one from the Alexandria database"}, "values": {"filled_shells": {"V 3d": {"electrons_per_atom": 3.8, "centre_eV": -2.5, "lower_mark_eV": -4.4, "upper_mark_eV": -0.7}, "Mn 3d": {"electrons_per_atom": 5.7, "centre_eV": -3.15, "lower_mark_eV": -4.7, "upper_mark_eV": -1.5}, "Ru 4d": {"electrons_per_atom": 7.4, "centre_eV": -3.11, "lower_mark_eV": -5.1, "upper_mark_eV": -1.4}, "Ga 4s": {"electrons_per_atom": 1.1, "centre_eV": -7.83, "lower_mark_eV": -10.0, "upper_mark_eV": -3.5}, "Ga 4p": {"electrons_per_atom": 2.4, "centre_eV": -4.12, "lower_mark_eV": -7.6, "upper_mark_eV": -1.4}}, "states_at_the_fermi_level_per_eV_per_atom": 0.63, "mean_states_per_eV_per_atom_in_ranges_from_the_fermi_level": {"−1.5 to 0 eV": 0.42, "−0.3 to 0 eV": 0.46, "0 to 0.3 eV": 0.75, "0 to 1.5 eV": 1.09}, "shares_at_the_fermi_level_percent": {"V 3d": 33, "Ru 4d": 30, "Mn 3d": 24, "Ga 4p": 6, "Ga 4s": 1, "the rest": 5}, "states_at_the_fermi_level_per_eV_per_atom_of_its_element": {"V 3d": 0.84, "Mn 3d": 0.61, "Ru 4d": 0.76, "Ga 4s": 0.028, "Ga 4p": 0.16}}, "ground_state": {"method": "r²SCAN", "program": "our DFT code", "energy_above_hull_meV_per_atom": 95, "magnetic_order": "ferrimagnetic"}, "notes_on_the_results": {"notes": ["Within 1.5 eV of the Fermi level the density of states, per eV and atom and averaged over about 0.1 eV, is highest (1.48) at +0.70 eV. Within 1.5 eV of the Fermi level it is lowest (0.32) at −0.80 eV."]}, "run_times": {"this_property": ["Our DFT code, r²SCAN single point with density of states (4 atoms, 847 k-points, 5,292-point k-mesh for the density of states, spin-polarised): 2.1 min on 4 vCPUs (Intel Xeon)."]}}